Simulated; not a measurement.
{"material": "amorphous Hf₅₉Si₄₁ oxide", "nominal_atomic_percent": {"Hf": 19.67, "O": 66.67, "Si": 13.67}, "how_its_cells_were_made": "The learned potential PET-MAD-S 1.6 cooled 6 melts of about 102 atoms (starting temperature 4200 to 4500 K) at 91 to 98 K/ps, with its pressure corrected to DFT's, to 45% of their starting temperature, and then to 300 K in a few ps. VASP, in r²SCAN+rVV10 without spin, then relaxed each glass's atoms and volume at 0 K. Springs kept the hot anions from pairing. So fast a quench leaves more disorder than a real glass has, and the composition may really crystallise or unmix.", "cells": 6, "density": {"method": "The volume that VASP's r²SCAN+rVV10 gave after the learned potential's quench.", "known_error": "It was 4% from the measured density (root mean square) in 45 oxide glasses and dense films.", "g_per_cm3": 6.31}, "thermal_conductivity": {"method": "Calculated by the harmonic theory of Allen and Feldman, in r²SCAN+rVV10 without spin, by our plane-wave PAW DFT code. That relaxed each cell's atoms again at its volume, to 0.003 eV/Å, and found its force constants by perturbation theory, at 500 eV and Γ. They were interpolated to 4×4×4 wavevectors, with the long-ranged forces of the Born charges. A mode's diffusivity sums its couplings to the others by the heat flux, and we gave that sum's delta function a Gaussian's standard deviation of 1.2 to 1.3 meV, which is four spacings of the lower half of the modes. The modes have Bose–Einstein statistics, and the structure is frozen at every temperature. Anharmonicity, the long free paths of sound waves, any electrons' heat and a film's interfaces are left out.", "known_error": "It usually reads low, and it failed its check on films. For about 55 bulk oxide glasses at room temperature, it gave a median 0.8 of the measured value, and 0.65 to 1.1 for eight in ten. About a quarter of those were measured as diffusivities, which we multiplied by our own heat capacities. For 19 oxide and nitride films the median was 0.8 too, but that range was 0.5 to 1.6, and it predicted the changes between one laboratory's films no better than assuming none. In–Zn and In–Ga–Zn oxides read 0.45 to 0.75, and no oxide of Hf or Zr could be checked. Other temperatures are nearly unchecked, and the cold values can be much lower still, as Si₃N₄'s was at 100 K.", "numerical_tests": "In tests on three to fourteen oxide cells each, other k-points, a higher cutoff or HSE06 moved the value at 300 K by under 2%. Twice the atoms moved Al₂O₃'s by 2%, and SiO₂'s by −1 ± 8%. VASP's force constants, with our own sum, agreed within 3% in two cells.", "cautions": ["Some of these results are doubtful; see the notes after them."], "at_300_k_w_per_m_k": 0.628, "its_standard_error_over_the_cells": 0.02, "by_cell_at_300_k_w_per_m_k": {"1": 0.677, "2": 0.63, "3": 0.601, "4": 0.607, "5": 0.681, "6": 0.572}, "thermal_diffusivity_at_300_k_mm2_per_s": 0.288, "by_temperature_w_per_m_k": {"100 K": 0.326, "150 K": 0.438, "200 K": 0.52, "250 K": 0.582, "300 K": 0.628, "400 K": 0.69, "500 K": 0.728, "600 K": 0.752}, "notes_on_the_results": {"cautions": ["In cell 6, some interpolated modes away from Γ are imaginary, and are left out."]}}, "minimum_thermal_conductivity": {"method": "Cahill and Pohl's formula, for comparison, with the speeds of sound from Voigt's averages of VASP's r²SCAN+rVV10 elastic constants. For those a learned potential proposed how the ions follow a strain.", "known_error": "For about 75 oxides and nitrides, the value at 300 K was a median 1.0 times the measured one, and 0.7 to 1.6 for eight in ten. Such cells' Young's moduli average about a fifth under the measured ones, so the speeds are probably a tenth low.", "longitudinal_and_transverse_speeds_km_per_s": [4.68, 2.53], "at_300_k_w_per_m_k": 0.89, "at_high_temperature_w_per_m_k": 0.98}, "thermodynamics": {"method": "Our harmonic sums over the same r²SCAN+rVV10 modes of our DFT code, at constant volume.", "known_error": "They weren't checked against measurements. They leave out anharmonicity, expansion, the glass transition and the configurational entropy.", "heat_capacity_j_per_g_k": {"100 K": 0.14, "150 K": 0.21, "200 K": 0.266, "250 K": 0.31, "300 K": 0.345, "400 K": 0.395, "500 K": 0.425, "600 K": 0.445}, "vibrational_entropy_at_300_k_j_per_k_and_mole_of_atoms": 17.9, "zero_point_energy_mev_per_atom": 82.3}, "vibrations": {"method": "Our sums over the same harmonic r²SCAN+rVV10 modes and Allen–Feldman diffusivities of our DFT code, with the cells pooled. A participation ratio is 1 where all atoms share a mode's energy equally.", "known_error": "They weren't checked against measurements. In four cells of various glasses, VASP's wavenumbers agreed within about 5 cm⁻¹ (root mean square). So small a cell describes the lowest band poorly, and overstates a localised mode's participation ratio.", "columns": ["per cent of the modes", "their mean diffusivity in mm²/s", "per cent of the conductivity at 300 K", "their mean participation ratio at Γ", "per cent of the infrared intensity at Γ, by the Born charges of every cell"], "by_wavenumber_per_cm": {"0 to 100": [8.9, 0.539, 23.9, 0.21, 0.6], "100 to 200": [16.2, 0.334, 26.1, 0.31, 3.4], "200 to 300": [13.8, 0.251, 15.6, 0.36, 7.7], "300 to 400": [12.7, 0.229, 11.6, 0.34, 11.5], "400 to 500": [11.8, 0.226, 9.3, 0.31, 13.2], "500 to 600": [10.3, 0.211, 6.4, 0.29, 12.2], "600 to 700": [6.0, 0.206, 3.0, 0.21, 7.5], "700 to 800": [4.9, 0.16, 1.5, 0.15, 7.3], "800 to 900": [4.2, 0.13, 0.8, 0.11, 8.7], "900 to 1000": [5.4, 0.143, 0.9, 0.12, 12.9], "1000 to 1100": [4.0, 0.203, 0.7, 0.1, 10.5], "1100 to 1200": [1.5, 0.18, 0.2, 0.07, 4.0], "1200 to 1300": [0.2, 0.036, 0.0, 0.02, 0.4]}}, "dielectric_response": {"method": "Perturbation theory in r²SCAN+rVV10 by our DFT code, on a shifted 2×2×2 mesh, with the ions' part from the harmonic modes at Γ. One soft mode can dominate that part in a cell, so these are medians over every cell.", "known_error": "These weren't themselves checked against measurements. In 356 oxide cells both constants were a median 2% above those of a method in VASP, whose static constant erred by about 25% against measured oxides. That one was 1.6 to 1.8 times too high for five of nine films with much La or Zr, and only 0.4 to 0.6 of the four highest measured constants, those of Nb₂O₅, SrTa₂O₆, LaLuO₃ and a bismuth borate.", "electronic_dielectric_constant": 3.33, "static_dielectric_constant": 11.4, "mean_born_charges_e": {"Hf": 4.67, "O": -2.09, "Si": 3.51}}, "run_times": ["r²SCAN+rVV10 relaxation, perturbation theory with a field and Allen–Feldman sums in our DFT code, 6 runs (99 to 102 atoms): 676 to 757 s each on 16 vCPUs (AMD EPYC)."]}